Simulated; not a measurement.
{"formula": "CaAu2InAl", "space_group": "P4/nmm", "property": "Mössbauer parameters", "of": {"nucleus": "197Au"}, "method": {"name": "r²SCAN", "program": "dft", "known_error": "Those of linear gold(I) were 11 to 38% too small, and those of square-planar gold(III) up to 1.9 mm/s off, most of all where the measured one is near zero."}, "notes": ["Spin–orbit coupling is left out, which can move the gradients at and beside Au and In. In our tests it moved some heavy elements' by next to nothing, and Bi's in Bi₂Se₃ by over half.", "The line was fitted to shifts from −1.47 to +2.45 mm/s, so one outside that range may be further off."], "values": {"sites": {"Au1": {"isomer_shift_mm_per_s": null, "quadrupole_splitting_mm_per_s": 0.67, "Vzz_1e21_V_per_m2": 6.35, "asymmetry": 0, "Vzz_axis": "along c"}, "Au2": {"isomer_shift_mm_per_s": null, "quadrupole_splitting_mm_per_s": -0.66, "Vzz_1e21_V_per_m2": -6.2, "asymmetry": 0, "Vzz_axis": "along c (towards a neighbouring Al)"}}}, "structure": {"origin_choice": 2, "cell": {"a": 4.46, "c": 10.952}, "sites": [["Ca", "2c", 0.25, 0.25, 0.2381], ["Au", "2a", 0.75, 0.25, 0], ["Au", "2c", 0.25, 0.25, 0.6596], ["In", "2b", 0.75, 0.25, 0.5], ["Al", "2c", 0.25, 0.25, 0.8841]], "relaxed_in": "r²SCAN", "starting_structure": "a calculated one from the Open Quantum Materials Database"}, "ground_state": {"method": "r²SCAN", "program": "dft", "energy_above_hull_meV_per_atom": 4, "magnetic_order": "none"}, "notes_on_the_results": {"notes": ["The parameters are for atoms at rest. Velocities are for the γ ray of 77.3 keV. The splitting has the sign of eQVzz, for the ground level's tabulated quadrupole moment Q of +547 mb (Stone, IAEA, INDC(NDS)-0833, 2021). A site's number counts its element's sites in the structure's order.", "At Au1 the isomer shift comes out as +4.68 mm/s.", "At Au2 the isomer shift comes out as +4.89 mm/s.", "By Löwdin's projections in the DFT code, Au1's d orbitals hold 9.62 electrons, and dxy + dx²−y² − (dxz + dyz)/2 − dz² is −0.01, with z along the axis of Vzz; Au2's d orbitals hold 9.63 electrons, and dxy + dx²−y² − (dxz + dyz)/2 − dz² is +0.03, with z along the axis of Vzz. These counts move charge from anions to cations, so they compare only between sites with like neighbours, and to about 0.03 electron. A positive imbalance makes Vzz more positive, but uneven p orbitals, which aren't counted, often outweigh it.", "The isomer shift is against a source in Pt, from the density at the nucleus by a straight line that is fitted to the measured shifts of 12 sites. It misses those by nearly a fifth of their range, so the shift isn't given as a value."]}, "run_times": {"this_property": ["r²SCAN single point with electric field gradients (10 atoms, 1,960 k-points): 1.9 min on 4 vCPUs (Intel Xeon).", "r²SCAN single point with electric field gradients on a coarser k-mesh as a check (10 atoms, 784 k-points): 64 s on 4 vCPUs (Intel Xeon).", "r²SCAN single point (10 atoms, 384 k-points): 23 s on 4 vCPUs (AMD EPYC).", "Together these used 13 vCPU-minutes."]}}